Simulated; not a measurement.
{"formula": "CoNiP2", "space_group": "Pmc2_1", "property": "electric field gradients and quadrupole couplings", "method": {"name": "r²SCAN", "program": "our DFT code", "known_error": "In our tests on 74 crystals, none a known magnet or with a U, 83 quadrupole couplings lay typically 10% from the measured ones, but small ones can be far off, and in four salts with nearly degenerate d orbitals Fe's Mössbauer splittings were mostly 1.6 to 3 times too large."}, "notes": ["The gradients are for atoms at rest. Vzz is the tensor's principal value of largest size. A coupling is the size of eQVzz/h, for the isotope's tabulated quadrupole moment Q (Stone, IAEA, INDC(NDS)-0833, 2021). A site's number counts its element's sites in the structure's order.", "The gradient at Ni is less sure than the known error says. In our repeats of gradients over 0.3 × 10²¹ V/m² that passed our other checks, our DFT code's and VASP's sizes differed by over a quarter at 17 of 48 sites of Ni and 12 of 44 of Ir, against 4% of all others.", "The gradients are those of the magnetic state, whose order, uneven filling of the orbitals or slight distortion can give a site a gradient or an asymmetry that the structure's symmetry forbids. Where it makes a site's atoms differ, the largest is given. An NQR line leaves out the hyperfine field of that order, which would split it.", "The remaining notes are on the crystal's structure and ground state.", "r²SCAN puts the magnetic metals Cr, Fe and Co too low in energy beside many of their compounds, so one that has been made can seem unstable, most of all where that element is among its competing phases."], "caution": "Some of these results are doubtful; see the notes after them.", "structure": {"cell": {"a": 3.326, "b": 5.738, "c": 4.956}, "sites": [["Co", "2a", 0, 0.037, 0], ["Ni", "2b", 0.5, 0.4655, 0.0094], ["P", "2a", 0, 0.3247, 0.3], ["P", "2b", 0.5, 0.1635, 0.7126]], "relaxed_in": "r²SCAN", "starting_structure": "a guess, made by putting other elements into another crystal's structure, and relaxing or resizing it with learned potentials"}, "values": {"sites": {"Co": {"Vzz_1e21_V_per_m2": 0.38, "asymmetry": 0.62, "Vzz_axis": "at 53° to its shortest bond (to P)", "isotope": "59Co", "quadrupole_coupling_size_MHz": 3.81, "highest_NQR_line_MHz": 0.784}, "Ni": {"Vzz_1e21_V_per_m2": -1.77, "asymmetry": 0.65, "isotope": "61Ni", "quadrupole_coupling_size_MHz": 6.93, "highest_NQR_line_MHz": 3.7}, "P1": {"Vzz_1e21_V_per_m2": -4.7, "asymmetry": 0.63}, "P2": {"Vzz_1e21_V_per_m2": 3.92, "asymmetry": 0.09}}}, "ground_state": {"method": "r²SCAN", "program": "our DFT code", "energy_above_hull_meV_per_atom": 90, "magnetic_order": "antiferromagnetic"}, "notes_on_the_results": {"notes": ["At Co, a coarser mesh of k-points changes the gradient by 7%.", "By Löwdin's projections, Co's d orbitals hold 7.99 electrons, and dxy + dx²−y² − (dxz + dyz)/2 − dz² is −0.01, with z along the axis of Vzz. These counts move charge from anions to cations, so they compare only between sites with like neighbours, and to about 0.03 electron. A positive imbalance makes Vzz more positive, but uneven p orbitals, which aren't counted, often outweigh it.", "At Ni, P1 and P2, a coarser mesh of k-points may change the gradient by up to a quarter, or by 0.04 × 10²¹ V/m² where it is small.", "The remaining notes are on the crystal's structure and ground state.", "DFT often gives a metal weak moments that the real one lacks, so this one's may not be real."]}, "run_times": {"this_property": ["Our DFT code, r²SCAN single point with electric field gradients, 2 runs (16 atoms, spin-polarised): 48 s (504 k-points) and 91 s (960 k-points) on 16 vCPUs (AMD EPYC).", "Our DFT code, r²SCAN single point (16 atoms, 504 k-points, spin-polarised): 85 s on 16 vCPUs (AMD EPYC).", "Together these used 60 vCPU-minutes."]}}